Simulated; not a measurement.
{"formula": "CsCaF3", "space_group": "Pm-3m", "property": "point defect", "of": {"defect": "Y on Ca's site"}, "method": {"name": "HSE06 supercell at one k-point, with the atoms held where r²SCAN left them after a search in PBEsol, and corrected for its size", "program": "VASP 6.6.1, with our DFT code for the band gap and the permittivities, and pydefect 0.10.1 for the correction"}, "notes": ["Charges from +1 to −1 were calculated, in a supercell of 50 atoms whose images lie 10.1 Å apart. There, at one mean-value k-point, away from Γ, VASP relaxed ten defect structures with PBEsol, and then, with r²SCAN, the best at each charge that the defect held. A relaxation stops, often at its first step in the second functional, once it is predicted to gain under 4 meV more in the first or 8 meV in the second, and that gain is counted. One that runs out of steps may have up to 50 meV left. The size correction (after Kumagai and Oba) uses a static permittivity of 8.1.", "Only the nearest neighbours are listed, so longer bonds may be left out.", "The remaining notes are on the crystal's structure and ground state.", "The gap of a halide in r²SCAN is typically 25 to 35% too narrow, by our tests."], "caution": "Some of these results are doubtful; see the notes after them.", "structure": {"cell": {"a": 4.517}, "sites": [["Cs", "1a", 0, 0, 0], ["Ca", "1b", 0.5, 0.5, 0.5], ["F", "3c", 0, 0.5, 0.5]], "relaxed_in": "r²SCAN", "starting_structure": "a calculated one from the Materials Project"}, "values": {"host_band_gap_eV": 9.24, "stable_charges": [1, 0], "further_charges_may_be_stable": true, "transition_levels": [{"charges": "+1/0", "above_valence_band_eV": null, "below_conduction_band_eV": null}]}, "ground_state": {"method": "r²SCAN", "program": "our DFT code", "energy_above_hull_meV_per_atom": 0, "magnetic_order": "none"}, "notes_on_the_results": {"notes": ["VASP then ran HSE06 on two of the defect's structures and on the perfect cell, with the atoms held. Those are the states that were stable in r²SCAN or might become so, and the hybrid hasn't tested any other charge. The valence-band top is the perfect cell's highest level, moved by r²SCAN's step from its k-point to the true top, and the gap of 9.2 eV is HSE06's by our DFT code.", "As the Fermi level rises through the gap, the defect's charge goes from +1 to 0. (+1/0) isn't settled: at a charge of 0, the study in r²SCAN, with self-interaction taken out, traps its electron, and the hybrid binds it less than that study does, and by under 0.6 eV if at all, on a structure from that study. It isn't known whether the defect can turn negative.", "Counting from the valence-band top, the study from r²SCAN's energies, in the same gap, has (+1/0) at 7.57 eV. That study's energy at a charge of 0 isn't plain r²SCAN's, whose self-interaction tends to spread a carrier. The trapped electron's energy is taken from its orbital, as calculated in the same structure without that carrier. Not all of that study's levels are settled.", "At a charge of +1, it has 6 F at 2.19 Å, where Ca had 6 F at 2.26 Å.", "With self-interaction taken out, the study in r²SCAN traps an electron 1.67 eV from the conduction-band bottom, at a charge of 0. Methods can differ by half an eV or more on such a carrier, even on one structure.", "These further numbers aren't settled. A state at a charge of 0 isn't counted, since a carrier is bound less than in r²SCAN with its self-interaction taken out. If it is counted, then by HSE06's own states, at +1 and 0, (+1/0) lies 0.38 eV below the conduction-band bottom.", "No starting structure put a second electron into the first one's distortion, so a state with two may lie lower than any here, which would deepen its level or add one.", "HSE06 often makes so wide a gap too narrow, by a few tenths of an eV or, in the widest, by over 2 eV, so levels may lie further from one edge or both than is given, and one just inside the true gap may be missed."], "on_the_method": {"known_error": "Twenty donors' levels were 0.13 eV from measured ones on average, but the eight deeper than 0.1 eV were 0.3 off and the worst 1.2."}}, "run_times": {"this_property": ["Our DFT code, r²SCAN single point (5 atoms, 5×5×5 k-mesh): 4 s on 4 vCPUs (Intel Xeon).", "Our DFT code, HSE06 single point with band energies (5 atoms, 54 k-points, bands at 1 k-point): 6 s on 16 vCPUs (AMD EPYC).", "Our DFT code, r²SCAN single point with band energies (5 atoms, 256 k-points, bands at 4 k-points): 5 s on 4 vCPUs (Intel Xeon).", "Our DFT code, r²SCAN DFPT Γ-point phonons, permittivity and Born charges with their ground state (5 atoms, 5×5×5 k-mesh, further k-points of its own for the field's response): 15 s on 4 vCPUs (AMD EPYC).", "pydefect, finite-size charge corrections, 17 runs: 1 to 3 s each on 4 vCPUs, summing to 25 s.", "Its runs, timed or not, include those on the perfect crystal, and the semilocal search for the defect's structures."]}}